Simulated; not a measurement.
{"formula": "MgNb4Ru5", "space_group": "P4/mmm", "property": "Mössbauer parameters", "of": {"nucleus": "99Ru"}, "method": {"name": "r²SCAN", "program": "dft", "known_error": "In our tests its isomer shifts missed 11 measured ones by 0.06 mm/s on average, of a range of 1.9."}, "notes": ["The parameters are for atoms at rest. Velocities are for the γ ray of 89.4 keV. The coupling is eQVzz, for the excited level's tabulated quadrupole moment Q of +231 mb (Stone, IAEA, INDC(NDS)-0833, 2021). A site's number counts its element's sites in the structure's order.", "The hyperfine field rests on the calculated magnetic order, leaves out its orbital and dipolar parts, which can be as large, and isn't given as a value. In our tests on two oxides, with parallel spins, it was 0.9 and 2.9 times the measured one.", "The isomer shift is against Ru metal, from the density at the nucleus by a straight line that is fitted to the measured shifts of 11 sites. Four of those are complex ions, which we calculated in salts of our own choice. We haven't compared this nucleus's calculated couplings with measured ones.", "The gradients are those of the magnetic state, whose order, uneven filling of the orbitals or slight distortion can give a site a gradient or an asymmetry that the structure's symmetry forbids.", "The remaining notes are on the crystal's structure and ground state.", "r²SCAN can give a metal moments that are too large, or that the real one lacks, and can choose the wrong order."], "caution": "The crystal's structure or ground state is in some doubt; see the notes after the results.", "values": {"sites": {"Ru1": {"isomer_shift_mm_per_s": 0.03, "quadrupole_coupling_mm_per_s": -0.01, "Vzz_1e21_V_per_m2": -0.082, "asymmetry": 0, "Vzz_axis": "along c", "contact_hyperfine_field_T": null}, "Ru2": {"isomer_shift_mm_per_s": -0.14, "quadrupole_coupling_mm_per_s": -0.2, "Vzz_1e21_V_per_m2": -2.54, "asymmetry": 0, "Vzz_axis": "along c", "contact_hyperfine_field_T": null}, "Ru3": {"isomer_shift_mm_per_s": 0.01, "quadrupole_coupling_mm_per_s": -0.2, "Vzz_1e21_V_per_m2": -2.52, "asymmetry": 0, "Vzz_axis": "along c (towards a neighbouring Ru)", "contact_hyperfine_field_T": null}}, "mean_isomer_shift_mm_per_s": -0.04}, "structure": {"cell": {"a": 3.161, "c": 15.715}, "sites": [["Mg", "1a", 0, 0, 0], ["Nb", "2g", 0, 0, 0.1951], ["Nb", "2g", 0, 0, 0.3996], ["Ru", "1d", 0.5, 0.5, 0.5], ["Ru", "2h", 0.5, 0.5, 0.1073], ["Ru", "2h", 0.5, 0.5, 0.3003]], "relaxed_in": "r²SCAN", "starting_structure": "a calculated one from the Alexandria database"}, "ground_state": {"method": "r²SCAN", "program": "dft", "energy_above_hull_meV_per_atom": 52, "magnetic_order": "ferromagnetic", "kind_of_order_is_decided_in_this_method": false}, "notes_on_the_results": {"notes": ["At Ru1 the calculation gives a contact hyperfine field of −0.2 T, counted as positive along the crystal's net spin moment.", "At Ru2 the calculation gives a contact hyperfine field of zero.", "At Ru3 the calculation gives a contact hyperfine field of −0.9 T, counted as positive along the crystal's net spin moment.", "By Löwdin's projections, Ru1's d orbitals hold 7.30 electrons, and dxy + dx²−y² − (dxz + dyz)/2 − dz² is +0.01, with z along the axis of Vzz; Ru2's d orbitals hold 7.54 electrons, and dxy + dx²−y² − (dxz + dyz)/2 − dz² is −0.08, with z along the axis of Vzz; Ru3's d orbitals hold 7.31 electrons, and dxy + dx²−y² − (dxz + dyz)/2 − dz² is +0.02, with z along the axis of Vzz. These counts move charge from anions to cations, so they compare only between sites with like neighbours, and to about 0.03 electron. A positive imbalance makes Vzz more positive, but uneven p orbitals, which aren't counted, often outweigh it.", "The remaining notes are on the crystal's structure and ground state.", "The magnetic order is undecided, since the lowest states are too close to rank with confidence.", "The ground state leaves out spin–orbit coupling, which is strong on Ru, and can change or remove the moments, and with them the order and any gap."]}, "run_times": {"this_property": ["r²SCAN single point with electric field gradients, 2 runs (10 atoms, spin-polarised): 42 s (1,176 k-points) and 83 s (2,592 k-points) on 16 vCPUs (AMD EPYC).", "r²SCAN single point (10 atoms, 576 k-points, spin-polarised): 31 s on 16 vCPUs (AMD EPYC).", "Together these used 42 vCPU-minutes."]}}